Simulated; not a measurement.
{"formula": "NiPtIn4", "space_group": "P4/mmm", "property": "orbital make-up of the electronic states", "method": {"name": "r²SCAN, with Löwdin's projections of the states", "program": "our DFT code", "known_error": "In our tests on 61 crystals, our DFT code and VASP agreed within 0.05 eV on a centre and 1 point on a share nine times in ten, but another choice of orbitals often changes a share by 10 to 60% of itself, and typically moves a centre by 0.1 eV, or by 0.3 for an early metal's d and 0.7 for a metal's p."}, "notes": ["Our DFT code projects the states on free atoms' orbitals, made orthogonal by Löwdin's method, and our own script averages over energy, so counts and shares are approximate.", "A shell's centre is the mean energy of the middle 80% of its filled states, over all its element's atoms, and its marks are the means around their 10% and 90% points. Its count includes its share of the bonds, so a formally empty shell has one too.", "Energies are from the Fermi level, and states are counted down to −12 eV, or −17 for In 5s and In 5p. A shell may have gaps between its marks, so its centre is a mean and needn't be a level. Weight in a distant band can pull a mark far out, and the centre too.", "Densities of states are of both spins, and are converged to about 5%, except beside narrow peaks and in dips. Those at the Fermi level are averaged over about 0.1 eV, so beside a steep edge they take in its tail.", "The rest of the states lies in shells that aren't named, such as most elements' outer s, or in no orbital, as between the atoms. Most metals' empty p shells aren't projected on, so their neighbours' counts and shares take in part of that weight.", "These states are calculated without spin–orbit coupling, which would split In 5p and Pt 5d."], "values": {"filled_shells": {"Ni 3d": {"electrons_per_atom": 8.9, "centre_eV": -1.72, "lower_mark_eV": -2.6, "upper_mark_eV": -0.9}, "Pt 5d": {"electrons_per_atom": 9.0, "centre_eV": -3.48, "lower_mark_eV": -5.0, "upper_mark_eV": -2.1}, "In 5s": {"electrons_per_atom": 1.1, "centre_eV": -5.84, "lower_mark_eV": -8.8, "upper_mark_eV": -1.9}, "In 5p": {"electrons_per_atom": 2.0, "centre_eV": -3.47, "lower_mark_eV": -7.6, "upper_mark_eV": -0.6}}, "states_at_the_fermi_level_per_eV_per_atom": 0.4, "mean_states_per_eV_per_atom_in_ranges_from_the_fermi_level": {"−1.5 to 0 eV": 0.59, "−0.3 to 0 eV": 0.42, "0 to 0.3 eV": 0.39, "0 to 1.5 eV": 0.32}, "shares_at_the_fermi_level_percent": {"In 5p": 56, "Ni 3d": 19, "In 5s": 10, "Pt 5d": 9, "the rest": 7}, "states_at_the_fermi_level_per_eV_per_atom_of_its_element": {"Ni 3d": 0.44, "Pt 5d": 0.21, "In 5s": 0.06, "In 5p": 0.33}}, "structure": {"cell": {"a": 4.429, "c": 6.339}, "sites": [["Ni", "1a", 0, 0, 0], ["Pt", "1d", 0.5, 0.5, 0.5], ["In", "4i", 0, 0.5, 0.2386]], "relaxed_in": "r²SCAN", "starting_structure": "a calculated one from the Alexandria database"}, "ground_state": {"method": "r²SCAN", "program": "our DFT code", "energy_above_hull_meV_per_atom": 13, "magnetic_order": "none"}, "notes_on_the_results": {"notes": ["Within 1.5 eV of the Fermi level the density of states, per eV and atom and averaged over about 0.1 eV, is highest (1.50) at the lower end of that range. Within 1.5 eV of the Fermi level it is lowest (0.23) at +1.30 eV."]}, "run_times": {"this_property": ["Our DFT code, r²SCAN single point with density of states (6 atoms, 384 k-points, 2,475-point k-mesh for the density of states): 33 s on 4 vCPUs (AMD EPYC)."]}}